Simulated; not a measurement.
{"formula": "FeTe", "space_group": "Cmme", "property": "the elastic constants, and the bulk, shear and Young's moduli", "method": {"name": "small strains, starting from the crystal as relaxed in LAK", "program": "VASP 6.6.1", "run_in": "LAK", "as_run": ["VASP strained the relaxed crystal, in LAK."], "by_quantity": ["bulk modulus: LAK, Hill's mean"], "in_general": "The cell is strained slightly along each independent direction, its atoms are relaxed, and the elastic constants are read from the stresses, in the ground state's own method and magnetic order. The moduli are Hill's means for a dense polycrystal at 0 K. They say how a perfect crystal gives at first, and nothing of when it yields or breaks. Our DFT code, VASP or ABINIT gives the forces and stresses, and our own scripts fit the constants to them. Outside our DFT code they also relax the atoms, and they correct VASP's stress for its cutoff.", "caveats": ["Real crystals have extra Fe between the layers, as in Fe₁.₀₅Te. It is left out here."]}, "notes": ["VASP strained the relaxed crystal, in LAK."], "caution": "Some of these results are doubtful; see the notes after them.", "values": {"bulk_modulus_in_GPa": 19, "shear_modulus_in_GPa": 14, "Young's_modulus_in_GPa": 33}, "structure": {"cell": {"a": 5.679, "b": 6.165, "c": 6.566}, "sites": [["Fe", "4a", 0.25, 0, 0], ["Te", "4g", 0, 0.25, 0.2529]], "relaxed_in": "LAK", "starting_structure": "a calculated one from the Materials Project"}, "notes_on_the_results": {"notes": ["Elastic constants in GPa (atoms relaxed under strains of about 1%, x along a and y in the plane of a and b): C₁₁ = 62.1, C₁₂ = 12.2, C₁₃ = 9.3, C₂₂ = 52.1, C₂₃ = 8.7, C₃₃ = 18.5, C₄₄ = 7.4, C₅₅ = 10.0, C₆₆ = 28.4.", "A polycrystal, by Hill's mean: bulk modulus 18.7 GPa, shear modulus 13.8 GPa, Young's modulus 33.3 GPa, Poisson's ratio 0.20. The crystal is so anisotropic that the mean is only a rough guide, since Reuss's and Voigt's bounds put the shear modulus between 11.7 and 16.0 GPa."]}, "run_times": {"this_calculation": ["The learned potential PET-OMat, finite-difference Hessian to precondition DFT's relaxation, 7 runs (8 atoms): 7 to 8 s each on 4 vCPUs (Intel Xeon), summing to 53 s.", "VASP, LAK relaxation in a fixed cell for the elastic constants, 6 runs (8 atoms, 240 k-points, spin-polarised): from 31 min (5 steps) to 51 min (9 steps) on 32 vCPUs (AMD EPYC), summing to 3.9 h.", "VASP, LAK relaxation in a fixed cell for the elastic constants (8 atoms, 240 k-points, spin-polarised, 1 step): 12 min on 16 vCPUs (AMD EPYC).", "Together these used 128 vCPU-hours."]}}